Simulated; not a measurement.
{"formula": "PbSnAt4", "space_group": "P2/m", "property": "orbital make-up of the electronic states", "method": {"name": "r²SCAN+rVV10, with Löwdin's projections of the states", "program": "our DFT code", "known_error": "In our tests on 61 crystals, our DFT code and VASP agreed within 0.05 eV on a centre and 1 point on a share nine times in ten, but another choice of orbitals often changes a share by 10 to 60% of itself, and typically moves a centre by 0.1 eV, or by 0.3 for an early metal's d and 0.7 for a metal's p."}, "notes": ["Our DFT code projects the states on free atoms' orbitals, made orthogonal by Löwdin's method, and our own script averages over energy, so counts and shares are approximate.", "A shell's centre is the mean energy of the middle 80% of its filled states, over all its element's atoms, and its marks are the means around their 10% and 90% points. Its count includes its share of the bonds, so a formally empty shell has one too.", "Energies are from the valence-band top, and states are counted down to −17 eV. A shell may have gaps between its marks, so its centre is a mean and needn't be a level. Weight in a distant band can pull a mark far out, and the centre too.", "The shares of the highest filled and the lowest empty state are means over any states that are degenerate with them. Those within 0.3 eV can differ, since a flatter band nearby can outweigh that state.", "The rest of the states lies in shells that aren't named, such as most elements' outer s, or in no orbital, as between the atoms.", "These states are calculated without spin–orbit coupling, which would split At 6p, Pb 6p and Sn 5p, and could mix or swap the make-up of the band edges.", "The remaining notes are on the crystal's structure and ground state.", "Nearly all the compounds of At from which the hull is built are copies of like elements' compounds, so a missing competing phase is likelier than usual.", "Spin–orbit coupling, left out unless a result names it, is strong in At. In our r²SCAN tests it raised four astatides' formation energies by 0.2 eV per At atom, lowered KAtF₄'s by as much, and narrowed the astatides' gaps by up to 0.9 eV.", "The ground state's two gaps alone don't show whether spin–orbit coupling has inverted the bands.", "Without spin–orbit coupling, the gap in r²SCAN+rVV10 of a compound of Pb, Bi or Po can be far wider than the real one, as it is in PbTe and Bi₂Te₃.", "With spin–orbit coupling a gap in r²SCAN+rVV10 is usually too narrow, unless the bands are inverted, so it needn't be nearer the real one than the gap without."], "structure": {"cell": {"a": 7.224, "b": 4.573, "c": 7.925, "beta": 90.04}, "sites": [["Pb", "1a", 0, 0, 0], ["Sn", "1f", 0, 0.5, 0.5], ["At", "2m", 0.2693, 0, 0.3375], ["At", "2n", 0.2729, 0.5, 0.8293]], "relaxed_in": "r²SCAN+rVV10", "starting_structure": "a guess, made by putting other elements into another crystal's structure, with its cell estimated from like compounds, by learned potentials and a fit to DFT's volumes"}, "values": {"filled_shells": {"Pb 6s": {"electrons_per_atom": 2.0, "centre_eV": -7.71, "lower_mark_eV": -8.2, "upper_mark_eV": -2.3}, "Pb 6p": {"electrons_per_atom": 1.7, "centre_eV": -3.09, "lower_mark_eV": -10.3, "upper_mark_eV": -1.7}, "Sn 5s": {"electrons_per_atom": 2.0, "centre_eV": -5.76, "lower_mark_eV": -6.9, "upper_mark_eV": -0.4}, "Sn 5p": {"electrons_per_atom": 1.8, "centre_eV": -3.06, "lower_mark_eV": -9.8, "upper_mark_eV": -1.8}, "At 6p": {"electrons_per_atom": 5.2, "centre_eV": -2.01, "lower_mark_eV": -3.7, "upper_mark_eV": -0.8}}, "shares_within_0.3_eV_of_the_valence_band_top_percent": {"At 6p": 77, "Sn 5s": 19, "Pb 6s": 2, "Pb 6p": 1, "Sn 5p": 1, "the rest": 1}, "shares_within_0.3_eV_of_the_conduction_band_bottom_percent": {"Sn 5p": 41, "Pb 6p": 37, "At 6p": 10, "the rest": 12}, "shares_of_the_highest_filled_state_percent": {"At 6p": 78, "Sn 5s": 16, "Pb 6s": 5, "the rest": 2}, "shares_of_the_lowest_empty_state_percent": {"Sn 5p": 43, "Pb 6p": 40, "At 6p": 4, "the rest": 13}}, "ground_state": {"method": "r²SCAN+rVV10", "program": "our DFT code", "energy_above_hull_meV_per_atom": 0, "magnetic_order": "none"}, "run_times": {"this_property": ["Our DFT code, r²SCAN+rVV10 single point with density of states (6 atoms, 96 k-points, 672-point k-mesh for the density of states): 35 s on 16 vCPUs (Intel Xeon)."]}}